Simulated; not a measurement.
{"material": "amorphous La₈₂Zr₁₈ oxide", "nominal_atomic_percent": {"La": 31.66, "O": 61.39, "Zr": 6.95}, "how_its_cells_were_made": "The learned potential PET-MAD-S 1.6 cooled 6 melts of about 101 atoms (starting temperature 3500 to 4000 K) at 77 to 250 K/ps, with its pressure corrected to DFT's, to 45% of their starting temperature, and then to 300 K in a few ps. VASP, in r²SCAN+rVV10 without spin, then relaxed each glass's atoms and volume at 0 K. Springs kept the hot anions from pairing. So fast a quench leaves more disorder than a real glass has, and the composition may really crystallise or unmix.", "cell": "Number 6 of 6. One cell's values scatter about the glass's.", "atoms_in_the_cell": {"La": 32, "O": 62, "Zr": 7}, "structure": {"method": "A learned potential's quench, last relaxed in r²SCAN+rVV10 by our DFT code.", "cubic_cell_side_angstrom": 11.744, "positions_angstrom": {"La": [[2.23, 8.4, 8.11], [0.82, 4.28, 6.27], [5.01, 5.68, 0.45], [11.45, 6.97, 0.09], [7.79, 8.4, 0.06], [1.59, 4.15, 1.55], [2.17, 5.16, 9.72], [11.08, 6.79, 3.66], [7.98, 1.05, 10.53], [10.42, 7.11, 8.56], [5.92, 4.18, 3.44], [11.18, 10.75, 10.04], [8.79, 4.86, 1.28], [4.43, 3.74, 7.47], [8.04, 9.72, 8.06], [8.51, 10.34, 4.11], [4.81, 2.31, 0.03], [10.9, 9.89, 1.61], [3.41, 2.04, 4.06], [4.83, 10.84, 9.67], [3.47, 6.47, 5.23], [2.16, 0.69, 7.11], [7.14, 4.35, 9.67], [5.64, 7.24, 8.89], [10.08, 1.04, 7.22], [7.77, 6.25, 5.86], [4.7, 10.05, 5.96], [11.68, 0.88, 4.17], [2.11, 9.53, 3.64], [5.39, 11.29, 2.3], [2.81, 8.33, 0.29], [6.55, 1.26, 5.8]], "O": [[1.03, 10.01, 11.65], [7.52, 8.25, 4.66], [3.43, 1.18, 1.74], [11.59, 9.24, 8.13], [7.38, 3.56, 5.31], [11.2, 5.3, 1.62], [6.37, 11.05, 4.57], [8.05, 7.37, 7.94], [9.62, 5.44, 10.55], [10.53, 7.4, 6.14], [2.28, 6.02, 0.27], [0.46, 1.04, 11.74], [2.31, 2.89, 8.46], [3.4, 10.25, 1.49], [10.01, 0.12, 2.63], [0.98, 11.26, 2.49], [0.88, 8.11, 2.01], [9.07, 2.82, 2.46], [1.53, 2.22, 5.41], [4.09, 4.14, 5.16], [2.61, 5.67, 7.34], [6.88, 6.53, 10.86], [3.11, 11.4, 4.69], [6.19, 11.02, 7.61], [6.65, 3.85, 0.33], [4.41, 7.95, 6.97], [4.57, 5.25, 9.83], [5.68, 1.77, 3.6], [3.82, 8.59, 9.92], [9.14, 11.55, 8.97], [2.96, 0.54, 10.66], [7.06, 9.5, 2.19], [1.55, 8.65, 5.77], [9.26, 5.21, 4.06], [6.66, 9.39, 9.96], [3.24, 10.55, 7.9], [6.32, 5.17, 7.63], [4.33, 1.61, 6.45], [0.22, 1.09, 8.84], [0.2, 11.43, 6.17], [0.89, 7.15, 9.74], [11.0, 9.41, 4.01], [9.48, 2.75, 11.51], [9.91, 8.67, 10.51], [1.24, 5.59, 4.38], [4.9, 7.76, 1.34], [10.68, 2.96, 5.69], [6.0, 0.24, 0.06], [8.86, 1.13, 5.11], [0.41, 3.68, 10.78], [9.72, 11.65, 0.03], [9.44, 10.34, 6.29], [0.17, 2.35, 2.36], [9.0, 2.73, 8.8], [4.35, 8.6, 3.98], [4.0, 4.09, 2.11], [2.81, 3.27, 11.28], [6.0, 2.34, 9.57], [6.92, 6.15, 2.12], [5.73, 6.26, 4.51], [11.29, 4.83, 8.29], [9.71, 7.76, 1.55]], "Zr": [[9.14, 3.18, 4.45], [6.11, 7.81, 3.13], [10.42, 3.79, 9.81], [1.56, 2.0, 10.21], [10.41, 1.57, 1.19], [2.09, 11.69, 0.85], [11.29, 9.36, 6.08]]}}, "density": {"method": "The volume that VASP's r²SCAN+rVV10 gave after the learned potential's quench.", "known_error": "It was 4% from the measured density (root mean square) in 45 oxide glasses and dense films.", "g_per_cm3": 6.23}, "thermal_conductivity": {"method": "Calculated by the harmonic theory of Allen and Feldman, in r²SCAN+rVV10 without spin, by our plane-wave PAW DFT code. That relaxed the cell's atoms again at its volume, to 0.003 eV/Å, and found its force constants by perturbation theory, at 500 eV and Γ. They were interpolated to 4×4×4 wavevectors, with the long-ranged forces of the Born charges. A mode's diffusivity sums its couplings to the others by the heat flux, and we gave that sum's delta function a Gaussian's standard deviation of 0.83 meV, which is four spacings of the lower half of the modes. The modes have Bose–Einstein statistics, and the structure is frozen at every temperature. Anharmonicity, the long free paths of sound waves, any electrons' heat and a film's interfaces are left out.", "known_error": "It usually reads low, and it failed its check on films. For about 55 bulk oxide glasses at room temperature, it gave a median 0.8 of the measured value, and 0.65 to 1.1 for eight in ten. About a quarter of those were measured as diffusivities, which we multiplied by our own heat capacities. For 19 oxide and nitride films the median was 0.8 too, but that range was 0.5 to 1.6, and it predicted the changes between one laboratory's films no better than assuming none. In–Zn and In–Ga–Zn oxides read 0.45 to 0.75, and no oxide of Hf or Zr could be checked. Other temperatures are nearly unchecked, and the cold values can be much lower still, as Si₃N₄'s was at 100 K.", "at_300_k_w_per_m_k": 0.761, "along_x_y_and_z_at_300_k_w_per_m_k": [0.744, 0.77, 0.768], "by_temperature_w_per_m_k": {"100 K": 0.442, "150 K": 0.581, "200 K": 0.669, "250 K": 0.725, "300 K": 0.761, "400 K": 0.802, "500 K": 0.824, "600 K": 0.836}}, "dielectric_response": {"method": "Perturbation theory in r²SCAN+rVV10 by our DFT code, on a shifted 2×2×2 mesh, with the ions' part from the harmonic modes at Γ. One soft mode can dominate that part in a cell.", "known_error": "These weren't themselves checked against measurements. In 356 oxide cells both constants were a median 2% above those of a method in VASP, whose static constant erred by about 25% against measured oxides. That one was 1.6 to 1.8 times too high for five of nine films with much La or Zr, and only 0.4 to 0.6 of the four highest measured constants, those of Nb₂O₅, SrTa₂O₆, LaLuO₃ and a bismuth borate.", "electronic_dielectric_constant": 4.42, "static_dielectric_constant": 27.9, "mean_born_charges_e": {"La": 4.11, "O": -2.67, "Zr": 4.89}}, "notes_on_the_results": {"remarks": ["1 of the 6 melts showed Bragg peaks at first, and ended amorphous only when cooled again, faster."]}, "run_times": ["r²SCAN+rVV10 relaxation, perturbation theory with a field and Allen–Feldman sums in our DFT code (101 atoms): 777 s on 16 vCPUs (AMD EPYC)."]}